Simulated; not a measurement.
{"property": "binding energies and charge levels of a defect pair", "host": "α-quartz SiO₂", "formula": "SiO2", "space_group": "P3_221", "defect": "C on a site of O next to Hf on a site of Si", "symbol": "C_O–Hf_Si", "method": "The defects' values and the gaps are calculated by DFT, and not measured. The main ones are the hybrid HSE06's, with PBE0's and r²SCAN's beside them where those were obtained. The program is the DFT code, a plane-wave PAW code, at 420 eV, with one mean-value k-point in each supercell. In every functional the cell is held at r²SCAN's lattice, and the host's sites and the distances between them are r²SCAN's. At each charge r²SCAN relaxed many starts in the small cell (sites, bonds made or broken, spins and random moves), and the best of those in the main cell. HSE06 then relaxed the best few at the charges that might be stable, with further starts where a carrier might settle on one atom. PBE0, whose gap is wider, relaxed HSE06's lowest states again. Charged cells have Kumagai and Oba's correction (Phys. Rev. B 89, 195205), by our own code, with the static permittivity. Band edges are the perfect crystal's in the same functional, a hybrid's from a coarse mesh plus r²SCAN's change to a fine one, and they aren't shifted to the measured gap. As a check of the size, r²SCAN's lowest structures were relaxed again in the large cell. There is no spin–orbit coupling, dispersion term or vibrational energy. Each run's spin is collinear and fixed. Open shells with no net spin were tried only on dangling bonds in a covalent crystal, or where some moments had turned over by themselves. Holes on separate anions were mostly tried only with parallel spins, so their net spin is undecided.", "known_error": "Against 60 measured levels of pairs, most of them in Si and none a deep one in an oxide, this method's HSE06 missed by 0.09 eV on average and by at most 0.42, so close levels or spins may be in the wrong order, and 14 of the 60 came out metastable or at or beyond a band's edge. Against 18 measured binding energies HSE06 missed by 0.21 eV on average and by at most 0.74, nearly always binding too strongly. Other functionals' values weren't checked against measurements. Levels in wide-gap oxides and nitrides are probably less sure, since they move with the share of exact exchange. The large cell moved about 95% of r²SCAN's levels and bindings by 0.09 eV or less, though it tends to move a layered host's further. Searching 61 defects again, with three times the random moves, found a lower state in HSE06 for 5 of them, by 0.2 to 0.5 eV, and at 7 of 183 stable charges.", "definitions": "The two parts are nearest neighbours of their kinds of site, except where an atom has left its site and joins them, and an interstitial lies beside its partner or on an atom beside it. A binding energy is the separate parts' energy less the pair's, so it's positive where they attract. At a fixed charge the parts share it in the cheapest way that their counted states allow, which may leave a hole (h⁺) or an electron (e⁻) to the crystal. At a given Fermi level each has its own stable charge, and electrons come and go at that level. A neutral defect is the lowest of its neutral state and its charged ones with their carriers given to the crystal, at the band's edge or self-trapped. Each charge has the lowest sites, shape and spin that were found for it, so a level may join states on unlike sites. Levels are thermodynamic. Stable charges, structures and unlabelled values are HSE06's. A level at or just beyond an edge is of a localised state, and may lie inside the real gap, above all where HSE06's is too narrow. Another functional's values are for the same charges, from its own valence band, and may lie outside its own gap. They're left out where no such state was obtained in it, or its lowest isn't counted. A state isn't counted if a carrier has over 30% of its weight spread on the far half of the atoms, so shallow, hydrogen-like levels are missing, and such a donor or acceptor shows as charged across the gap. Nor is one in which the host breaks down at an extreme charge, by joining its anions with more holes than the parts bring or by further atoms leaving their sites, though most that have a milder charge's shape do count, as do most pairs with v_O at +2. Such states weren't searched in full. A state's energy is its cell's less the perfect cell's, with its electrons exchanged at the valence band's top and no reservoir for its atoms. Its nearest atoms are in Å from its middle. An atom's moment is the spin in its share of the cell, which can be a neighbour's dangling bond's. A small v is a vacancy.", "notes_with_values_in_HSE06_unless_they_name_another_method": ["Some of these results are doubtful; see the notes after them."], "band_gap_eV": {"HSE06": 7.78, "PBE0": 8.55, "r2SCAN": 6.6}, "binding_energies": {"at_fixed_charge": [{"reaction": "C_O(+2) + Hf_Si(0) + 2 h⁺ → C_O–Hf_Si(+4)", "doubt": "Undecided, since in HSE06 it would move by -1.2 eV with the rearranged states that aren't counted.", "binding_eV": {"HSE06": 2.45}}, {"reaction": "C_O(+2) + Hf_Si(0) + h⁺ → C_O–Hf_Si(+3)", "binding_eV": {"HSE06": 2.06}}, {"reaction": "C_O(+2) + Hf_Si(0) → C_O–Hf_Si(+2)", "doubt": "Undecided, since in HSE06 it would move by +0.4 eV with the rearranged states that aren't counted.", "binding_eV": {"HSE06": 1.14, "PBE0": 1.14, "r2SCAN": 1.15, "r2SCAN_in_the_large_cell": 1.33}}, {"reaction": "C_O(+1) + Hf_Si(0) → C_O–Hf_Si(+1)", "binding_eV": {"HSE06": 0.92, "PBE0": 0.92, "r2SCAN": 0.93, "r2SCAN_in_the_large_cell": 1.05}}, {"reaction": "C_O(0) + Hf_Si(0) → C_O–Hf_Si(0)", "binding_eV": {"HSE06": -0.5, "PBE0": -0.5, "r2SCAN": -0.5, "r2SCAN_in_the_large_cell": -0.49}}, {"reaction": "C_O(-1) + Hf_Si(0) → C_O–Hf_Si(-1)", "binding_eV": {"HSE06": 0.55, "PBE0": 0.55, "r2SCAN": 0.5, "r2SCAN_in_the_large_cell": 0.57}}, {"reaction": "C_O(-2) + Hf_Si(0) → C_O–Hf_Si(-2)", "binding_eV": {"HSE06": 1.28, "PBE0": 1.29, "r2SCAN": 1.26, "r2SCAN_in_the_large_cell": 1.33}}], "by_fermi_level_in_HSE06": [{"fermi_level": "the valence band's top", "reaction": "C_O(+2) + Hf_Si(0) → C_O–Hf_Si(+4) + 2 e⁻", "doubt": "Undecided, since in HSE06 it would move by -1.2 eV with the rearranged states that aren't counted.", "binding_eV": {"HSE06": 2.45}}, {"fermi_level": "mid-gap", "reaction": "C_O(0) + Hf_Si(0) → C_O–Hf_Si(0)", "binding_eV": {"HSE06": -0.5}}, {"fermi_level": "the conduction band's bottom", "reaction": "C_O(-2) + Hf_Si(0) → C_O–Hf_Si(-2)", "binding_eV": {"HSE06": 1.28}}], "between_neutral_defects_in_HSE06": {"binding_eV": {"HSE06": -0.5}, "with_their_carriers_in_the_crystal": []}}, "stable_charges_in_HSE06": [4, 3, 2, 1, 0, -1, -2], "charge_transition_levels": [{"transition": "(+4/+3)", "above_valence_band_eV": {"HSE06": 0.39, "PBE0": 0.8}, "below_conduction_band_in_HSE06_eV": 7.39}, {"transition": "(+3/+2)", "above_valence_band_eV": {"HSE06": 0.93, "PBE0": 1.3, "r2SCAN": 0.03, "r2SCAN_in_the_large_cell": 0.03}, "below_conduction_band_in_HSE06_eV": 6.86}, {"transition": "(+2/+1)", "above_valence_band_eV": {"HSE06": 2.45, "PBE0": 2.85, "r2SCAN": 1.55, "r2SCAN_in_the_large_cell": 1.6}, "below_conduction_band_in_HSE06_eV": 5.33}, {"transition": "(+1/0)", "above_valence_band_eV": {"HSE06": 3.1, "PBE0": 3.49, "r2SCAN": 2.08, "r2SCAN_in_the_large_cell": 2.22}, "below_conduction_band_in_HSE06_eV": 4.68}, {"transition": "(0/-1)", "above_valence_band_eV": {"HSE06": 4.06, "PBE0": 4.46, "r2SCAN": 3.23, "r2SCAN_in_the_large_cell": 3.19}, "below_conduction_band_in_HSE06_eV": 3.72}, {"transition": "(-1/-2)", "above_valence_band_eV": {"HSE06": 4.94, "PBE0": 5.34, "r2SCAN": 4.13, "r2SCAN_in_the_large_cell": 4.07}, "below_conduction_band_in_HSE06_eV": 2.85}], "parts_alone": {"C_O": {"stable_charges_in_HSE06": [2, 0, -1, -2], "charge_transition_levels": [{"transition": "(+2/0)", "above_valence_band_eV": {"HSE06": 1.96, "PBE0": 2.35, "r2SCAN": 0.99, "r2SCAN_in_the_large_cell": 1.0}, "below_conduction_band_in_HSE06_eV": 5.82}, {"transition": "(0/-1)", "above_valence_band_eV": {"HSE06": 5.11, "PBE0": 5.51, "r2SCAN": 4.23, "r2SCAN_in_the_large_cell": 4.25}, "below_conduction_band_in_HSE06_eV": 2.68}, {"transition": "(-1/-2)", "above_valence_band_eV": {"HSE06": 5.67, "PBE0": 6.07, "r2SCAN": 4.89, "r2SCAN_in_the_large_cell": 4.83}, "below_conduction_band_in_HSE06_eV": 2.11}], "levels_of_metastable_charges_between": [{"transition": "(+2/+1)", "above_valence_band_eV": {"HSE06": 2.23, "PBE0": 2.62, "r2SCAN": 1.33, "r2SCAN_in_the_large_cell": 1.32}, "below_conduction_band_in_HSE06_eV": 5.55}, {"transition": "(+1/0)", "above_valence_band_eV": {"HSE06": 1.69, "PBE0": 2.08, "r2SCAN": 0.66, "r2SCAN_in_the_large_cell": 0.67}, "below_conduction_band_in_HSE06_eV": 6.1}]}, "Hf_Si": {"stable_charges_in_HSE06": [0], "charge_transition_levels": [], "levels_at_or_just_beyond_an_edge_in_HSE06": [{"transition": "(0/-1)", "above_valence_band_eV": {"HSE06": 7.77, "PBE0": 8.18, "r2SCAN": 6.81, "r2SCAN_in_the_large_cell": 6.85}, "below_conduction_band_in_HSE06_eV": 0.01, "below_conduction_band_in_PBE0_eV": 0.37}]}}, "states": [{"method": "HSE06", "charge": 4, "stable_for_fermi_levels_eV": [0.0, 0.39], "net_spin_μB": 0, "structure": "One Hf lies between the sites, with 5 O at 1.87 to 2.19 Å. One C lies 0.95 Å from a 4-fold site of Si, with 2 O at 1.25 to 1.28 Å and 1 Si at 2.12 Å. A 2-fold site of O is empty, 1.89 Å from the Hf and 1.49 Å from the C. Those two atoms are 2.84 Å apart.", "energy_eV": {"HSE06": -14770.24}, "of_which_Kumagai_Oba_correction_eV": 6.348, "nearest_atoms": ["Hf -1.33 0.75 -0.08", "C 1.36 -0.12 0.10", "O 1.96 -0.22 1.20", "O 1.53 0.90 -0.66", "Si 0.28 -1.61 -0.97", "O -0.38 1.71 1.21", "O -1.07 -0.79 -1.61", "O -3.24 1.48 -0.44", "O -0.29 -2.70 -0.01", "O -1.29 2.18 -1.70", "O -2.84 -0.14 1.25", "O -2.16 -4.55 -0.43"], "next_state_found": {"method": "HSE06", "higher_by_eV": {"HSE06": 0.09}, "net_spin_μB": 0, "structure": "One C lies between the sites, with 2 O at 1.31 Å and 1 Si at 2.12 Å. One Hf lies between the sites, with 7 O at 1.92 to 2.41 Å. A 2-fold site of O is empty, 1.53 Å from the C and 3.80 Å from the Hf. A 4-fold site of Si is empty, 1.05 Å from the C and 2.20 Å from the Hf. The two empty sites are 1.61 Å apart. Those two atoms are 2.76 Å apart."}}, {"method": "HSE06", "charge": 3, "stable_for_fermi_levels_eV": [0.39, 0.93], "net_spin_μB": 1, "structure": "One Hf lies between the sites, with 6 O at 1.86 to 2.38 Å and 1 C at 2.40 Å. One C lies 0.96 Å from a 4-fold site of Si, with 2 O at 1.30 to 1.41 Å, 1 Si at 1.98 Å and 1 Hf at 2.40 Å. A 2-fold site of O is empty, 1.79 Å from the Hf and 1.20 Å from the C. Those two atoms are 2.40 Å apart. Its largest moments, in μB, are 0.47 on C, 0.17 on Hf and 0.17 on O.", "energy_eV": {"HSE06": -14769.849}, "of_which_Kumagai_Oba_correction_eV": 3.742, "nearest_atoms": ["Hf -1.02 0.88 -0.10", "C 1.08 -0.25 0.10", "O 1.72 -0.27 1.24", "O 1.18 0.94 -0.64", "Si 0.23 -1.66 -1.00", "O -0.43 1.90 1.33", "O -1.12 -0.84 -1.66", "O -1.24 2.28 -1.75", "O -3.11 1.40 -0.49", "O -2.68 -0.15 1.27"], "next_state_found": {"method": "HSE06", "higher_by_eV": {"HSE06": 0.3}, "net_spin_μB": 1, "structure": "One C lies 0.92 Å from a 2-fold site of O, with 1 O at 1.19 Å, 1 Si at 2.03 Å and 1 Hf at 2.39 Å. One Hf lies between the sites, with 5 O at 1.87 to 2.44 Å and 1 C at 2.39 Å. A 4-fold site of Si is empty, 1.41 Å from the C and 1.81 Å from the Hf. Those two atoms are 2.39 Å apart. Its largest moments, in μB, are 0.54 on C and 0.19 on O."}}, {"method": "HSE06", "charge": 2, "stable_for_fermi_levels_eV": [0.93, 2.45], "net_spin_μB": 0, "structure": "One C lies 0.81 Å from a 2-fold site of O, with 1 O at 1.26 Å, 1 Si at 1.92 Å and 1 Hf at 2.23 Å. One Hf lies between the sites, with 5 O at 1.87 to 2.56 Å and 1 C at 2.23 Å. A 4-fold site of Si is empty, 1.39 Å from the C and 1.70 Å from the Hf. Those two atoms are 2.23 Å apart.", "energy_eV": {"HSE06": -14768.923}, "of_which_Kumagai_Oba_correction_eV": 1.792, "nearest_atoms": ["C 0.25 -1.06 0.19", "Hf -0.81 0.77 -0.53", "O 1.02 -0.90 1.17", "O 0.96 1.09 -1.21", "O -0.60 1.66 1.10", "Si -0.20 -2.26 -1.23", "O -1.44 2.22 -2.13", "O -1.38 -1.28 -1.97"], "next_state_found": {"method": "HSE06", "higher_by_eV": {"HSE06": 0.44}, "net_spin_μB": 0, "structure": "One C lies between the sites, with 1 O at 1.31 Å, 1 Si at 2.00 Å and 1 Hf at 2.25 Å. One Hf lies between the sites, with 5 O at 1.85 to 2.43 Å and 1 C at 2.25 Å. A 2-fold site of O is empty, 1.13 Å from the C and 2.92 Å from the Hf. A 4-fold site of Si is empty, 1.20 Å from the C and 1.35 Å from the Hf. The two empty sites are 1.62 Å apart. Those two atoms are 2.25 Å apart."}}, {"method": "HSE06", "charge": 1, "stable_for_fermi_levels_eV": [2.45, 3.1], "net_spin_μB": 1, "structure": "One C lies 0.77 Å from a 2-fold site of O, with 1 O at 1.35 Å, 1 Si at 1.82 Å and 1 Hf at 2.13 Å. One Hf lies between the sites, with 5 O at 1.89 to 2.55 Å and 1 C at 2.13 Å. A 4-fold site of Si is empty, 1.50 Å from the C and 1.59 Å from the Hf. Those two atoms are 2.13 Å apart. Its largest moments, in μB, are 0.63 on C and 0.13 on O.", "energy_eV": {"HSE06": -14766.471}, "of_which_Kumagai_Oba_correction_eV": 0.541, "nearest_atoms": ["C 0.15 -1.08 0.18", "Hf -0.72 0.73 -0.52", "O 1.12 -0.85 1.10", "Si -0.22 -2.19 -1.21", "O 1.02 1.18 -1.23", "O -0.57 1.70 1.10", "O -1.39 -1.22 -2.02"], "next_state_found": {"method": "HSE06", "higher_by_eV": {"HSE06": 0.27}, "net_spin_μB": 1, "structure": "One C lies 0.84 Å from a 2-fold site of O, with 1 O at 1.35 Å, 1 Si at 1.85 Å and 1 Hf at 2.16 Å. One Hf lies between the sites, with 4 O at 1.88 to 2.33 Å and 1 C at 2.16 Å. A 4-fold site of Si is empty, 1.22 Å from the C and 1.39 Å from the Hf. Those two atoms are 2.16 Å apart. Its largest moments, in μB, are 0.66 on C and 0.13 on O."}}, {"method": "HSE06", "charge": 0, "stable_for_fermi_levels_eV": [3.1, 4.06], "net_spin_μB": 2, "structure": "One C lies on a 2-fold site of O, with 1 Si at 1.79 Å and 1 Hf at 2.11 Å. One Hf lies 0.52 Å from a 4-fold site of Si, with 3 O at 1.91 to 1.92 Å and 1 C at 2.11 Å. Those two atoms are 2.11 Å apart. Its largest moments, in μB, are 1.66 on C.", "energy_eV": {"HSE06": -14763.368}, "of_which_Kumagai_Oba_correction_eV": 0, "nearest_atoms": ["C 0.65 -0.38 0.74", "Hf -0.65 0.38 -0.74", "Si 1.27 -1.92 1.40", "O -1.61 1.71 0.25", "O -1.65 -1.18 -1.27", "O 0.67 0.90 -2.03"], "next_state_found": {"method": "HSE06", "higher_by_eV": {"HSE06": 0.16}, "net_spin_μB": 2, "structure": "One Hf lies on a 4-fold site of Si, with 3 O at 1.92 Å and 1 C at 2.09 Å. One C lies 0.35 Å from a 2-fold site of O, with 1 Si at 1.79 Å and 1 Hf at 2.09 Å. Those two atoms are 2.09 Å apart. Its largest moments, in μB, are 1.64 on C."}}, {"method": "HSE06", "charge": -1, "stable_for_fermi_levels_eV": [4.06, 4.94], "net_spin_μB": 1, "structure": "One Si lies between the sites, with 3 O at 1.60 to 1.63 Å and 1 C at 1.86 Å. One O lies between the sites, with 1 Si at 1.59 Å and 1 Hf at 2.11 Å. One C lies 0.43 Å from a 2-fold site of O, with 3 Si at 1.83 to 1.86 Å. One Hf lies 0.42 Å from a 4-fold site of Si, with 5 O at 1.94 to 2.11 Å. One O lies between the sites, with 1 Si at 1.62 Å and 1 Hf at 2.03 Å. A 4-fold site of Si is empty, 1.32 Å from the Si, 2.41 Å from the O and 3.18 Å from the C. A 2-fold site of O is empty, 2.94 Å from the Si, 1.11 Å from the O and 4.79 Å from the C. A 2-fold site of O is empty, 5.10 Å from the Si, 1.65 Å from the O and 6.90 Å from the C. Its largest moments, in μB, are 0.81 on C.", "energy_eV": {"HSE06": -14759.307}, "of_which_Kumagai_Oba_correction_eV": 0.183, "nearest_atoms": ["Si -0.98 -1.42 -2.08", "O -0.15 0.56 0.88", "C -1.31 -2.76 -3.34", "Hf 1.46 0.11 2.17", "O 1.54 2.10 1.79", "Si 0.29 2.08 0.76", "O -1.35 -1.97 -0.62", "O 0.55 -0.93 -2.06", "O -1.92 -0.15 -2.47", "Si -0.84 -4.47 -2.92", "Si -2.36 -2.37 -4.79", "O 1.78 -1.42 1.02", "O 0.52 -0.58 3.74", "O 3.27 0.18 3.05"], "next_state_found": {"method": "HSE06", "higher_by_eV": {"HSE06": 1.02}, "net_spin_μB": 1, "structure": "One C lies 0.41 Å from a 2-fold site of O, with 1 Si at 1.74 Å and 1 Hf at 2.03 Å. One Hf lies on a 4-fold site of Si, with 3 O at 1.95 to 1.96 Å and 1 C at 2.03 Å. Those two atoms are 2.03 Å apart. Its largest moments, in μB, are 0.78 on C."}}, {"method": "HSE06", "charge": -2, "stable_for_fermi_levels_eV": [4.94, 7.78], "net_spin_μB": 0, "structure": "One Si lies between the sites, with 3 O at 1.63 to 1.65 Å and 1 C at 1.77 Å. One O lies between the sites, with 1 Si at 1.59 Å and 1 Hf at 2.10 Å. One C lies 0.44 Å from a 2-fold site of O, with 3 Si at 1.75 to 1.77 Å. One Hf lies 0.42 Å from a 4-fold site of Si, with 5 O at 1.94 to 2.10 Å. One O lies between the sites, with 1 Si at 1.62 Å and 1 Hf at 2.03 Å. A 4-fold site of Si is empty, 1.40 Å from the Si, 2.45 Å from the O and 3.17 Å from the C. A 2-fold site of O is empty, 3.02 Å from the Si, 1.14 Å from the O and 4.78 Å from the C. A 2-fold site of O is empty, 5.17 Å from the Si, 1.62 Å from the O and 6.89 Å from the C.", "energy_eV": {"HSE06": -14754.369}, "of_which_Kumagai_Oba_correction_eV": 0.93, "nearest_atoms": ["Si -0.99 -1.48 -2.13", "O -0.15 0.58 0.92", "C -1.33 -2.75 -3.32", "Hf 1.47 0.12 2.18", "O 1.56 2.12 1.78", "Si 0.30 2.09 0.77", "O -1.28 -1.91 -0.59", "O 0.54 -0.90 -2.04", "O -1.91 -0.14 -2.47", "Si -0.87 -4.40 -2.95", "Si -2.31 -2.38 -4.73", "O 1.77 -1.42 1.04", "O 0.53 -0.56 3.75", "O 3.28 0.19 3.05"]}, {"method": "HSE06", "charge": -3, "stable_for_fermi_levels_eV": null, "net_spin_μB": 1, "structure": "One Si lies between the sites, with 3 O at 1.63 to 1.66 Å and 1 C at 1.78 Å. One O lies between the sites, with 1 Si at 1.58 Å and 1 Hf at 2.13 Å. One C lies 0.45 Å from a 2-fold site of O, with 3 Si at 1.75 to 1.78 Å. One Hf lies 0.45 Å from a 4-fold site of Si, with 5 O at 2.00 to 2.13 Å. One O lies between the sites, with 1 Si at 1.61 Å and 1 Hf at 2.08 Å. A 4-fold site of Si is empty, 1.40 Å from the Si, 2.38 Å from the O and 3.17 Å from the C. A 2-fold site of O is empty, 3.01 Å from the Si, 1.07 Å from the O and 4.78 Å from the C. A 2-fold site of O is empty, 5.18 Å from the Si, 1.68 Å from the O and 6.89 Å from the C. Its largest moments, in μB, are 0.35 on Hf, 0.20 on Si and 0.13 on O.", "energy_eV": {"HSE06": -14744.972}, "of_which_Kumagai_Oba_correction_eV": 2.3}], "search": {"charges_tried": [-4, -3, -2, -1, 0, 1, 2, 3, 4, 5, 6], "r2SCAN_relaxations_in_the_small_cell": 621, "r2SCAN_relaxations_in_the_main_cell": 68, "HSE06_relaxations": 33}, "host_crystal": {"lattice": "relaxed in r²SCAN", "primitive_cell_Å": ["4.9208 0.0000 0.0000", "-2.4604 4.2615 0.0000", "0.0000 0.0000 5.4165"], "atoms_Å": ["Si 2.3079 0.0000 3.6110", "Si -1.1539 1.9987 1.8055", "Si 1.3064 2.2628 0.0000", "O -1.0889 3.1153 2.9720", "O 0.3069 1.7608 1.1665", "O 0.7820 3.6469 4.7775", "O 3.2424 0.6146 2.4444", "O 1.3715 1.1462 4.2499", "O 2.7673 2.5007 0.6389"], "static_permittivity_in_r2SCAN_xx_yy_zz": [4.4, 4.4, 4.6], "supercells": {"small": {"atoms": 72, "nearest_image_Å": 10.1}, "main": {"atoms": 144, "nearest_image_Å": 13, "matrix": [[-2, 1, 0], [-2, -3, 0], [2, 1, 2]], "k_point": [0.23, -0.23, -0.25]}, "large": {"atoms": 288, "nearest_image_Å": 16.9}}}, "notes_on_the_results": {"notes_with_values_in_HSE06_unless_they_name_another_method": ["C_O–Hf_Si(+4) is metastable: in r²SCAN the same atoms are 0.90 eV lower as another defect, which isn't counted and wasn't itself searched. There: One Si lies between the sites, with 4 O at 1.58 to 1.79 Å. One C lies 0.53 Å from a 4-fold site of Si, with 2 O at 1.28 to 1.29 Å and 1 Hf at 2.38 Å. One Hf lies between the sites, with 4 O at 1.81 to 2.29 Å and 1 C at 2.38 Å. A 2-fold site of O is empty, 3.04 Å from the Si, 1.63 Å from the C and 1.63 Å from the Hf. A 4-fold site of Si is empty, 1.43 Å from the Si, 2.88 Å from the C and 3.05 Å from the Hf. The two empty sites are 1.62 Å apart.", "C_O–Hf_Si(+4) has rearranged so that the C lies 0.95 Å from a site of Si, so its binding and levels aren't those of a plain pair on nearest sites.", "C_O–Hf_Si(+4) has a charge correction of 6.3 eV, so its energy is less sure.", "C_O–Hf_Si(+4) fits a point charge poorly, so its correction may be off by 0.3 eV, by a rough estimate.", "C_O–Hf_Si(+3) has rearranged so that the C lies 0.96 Å from a site of Si, so its binding and levels aren't those of a plain pair on nearest sites.", "C_O–Hf_Si(+3) moves, in r²SCAN, by -0.26 eV in the large cell, so its energy isn't converged with the size.", "C_O–Hf_Si(+3) has a charge correction of 3.7 eV, so its energy is less sure.", "C_O–Hf_Si(+3) fits a point charge poorly, so its correction may be off by 0.2 eV, by a rough estimate.", "C_O–Hf_Si(+2) moves, in r²SCAN, by -0.26 eV in the large cell, so its energy isn't converged with the size.", "C_O–Hf_Si(+1) moves, in r²SCAN, by -0.20 eV in the large cell, so its energy isn't converged with the size.", "C_O–Hf_Si(-1) has rearranged so that its parts' sites are far apart, against 1.61 Å for the nearest such sites, so its binding and levels aren't those of a plain pair on nearest sites. One on neighbouring sites was 1.02 eV higher.", "C_O–Hf_Si(-2) has rearranged so that its parts' sites are far apart, against 1.61 Å for the nearest such sites, so its binding and levels aren't those of a plain pair on nearest sites.", "C_O–Hf_Si(+1) has a state in which atoms of the host have joined or left their sites, which isn't counted, whether the host or a guest holds the further holes. It would lie under the less positive charges for a Fermi level below 3.19 eV. The state that is given lies 0.08 eV above it.", "C_O–Hf_Si(+2) has a state in which atoms of the host have joined or left their sites, which isn't counted, whether the host or a guest holds the further holes. It would lie under the less positive charges for a Fermi level below 2.81 eV. The state that is given lies 0.35 eV above it.", "C_O–Hf_Si(+3) has a state in which atoms of the host have joined or left their sites, which isn't counted, whether the host or a guest holds the further holes. It would lie under the less positive charges for a Fermi level below 1.06 eV. The state that is given lies 0.13 eV above it.", "C_O–Hf_Si(+4) has a state in which atoms of the host have joined or left their sites, which isn't counted, whether the host or a guest holds the further holes. It would lie under the less positive charges for a Fermi level below 1.27 eV. The state that is given lies 1.22 eV above it.", "C_O(+3) has a state in which atoms of the host have joined or left their sites, which isn't counted, whether the host or a guest holds the further holes. It would lie under the less positive charges for a Fermi level below 0.35 eV.", "C_O(+4) has a state in which atoms of the host have joined or left their sites, which isn't counted, whether the host or a guest holds the further holes. It would lie under the less positive charges for a Fermi level below 1.23 eV.", "Hf_Si(-2) has a state in which atoms of the host have left their sites to take the further electrons, which isn't counted. It would lie under the more positive charges for a Fermi level above 7.18 eV."]}, "run_times": ["search of many r²SCAN relaxations, four at a time, in the small cell, 14 runs (72 atoms): 669 to 1,476 s each on 16 vCPUs (AMD EPYC).", "r²SCAN relaxation, in the main cell, 69 runs: 29 to 303 s each on 8 vCPUs (AMD EPYC, Intel Xeon).", "HSE06 band edges, in the primitive cell (9 atoms): 14 s on 32 vCPUs (AMD EPYC).", "r²SCAN band edges, in the primitive cell, 2 runs (9 atoms): 5 to 16 s each on 32 vCPUs (AMD EPYC).", "HSE06 relaxation, in the main cell, 34 runs: 5 to 20 s each on one H100.", "r²SCAN relaxation, in the large cell: 27 s on 32 vCPUs (AMD EPYC).", "r²SCAN relaxation, in the large cell, 7 runs: 6 to 9 s each on one H100.", "PBE0 relaxation, in the main cell, 8 runs: 5 to 9 s each on one H100.", "PBE0 band edges, in the primitive cell (9 atoms): 12 s on 32 vCPUs (AMD EPYC)."]}